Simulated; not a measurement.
{"formula": "AgZnGaS3", "space_group": "Cm", "property": "lattice thermal conductivity", "of": {"temperature_K": 600}, "method": {"name": "the phonons' Boltzmann equation with three-phonon, four-phonon and isotope scattering, and wave-like tunnelling between branches, on forces from r²SCAN", "program": "The DFT code, phono3py 4.13 and FourPhonon 1.3, with our own scripts for the force constants", "known_error": "In our test of r²SCAN near 300 K on 7 crystals with such strongly damped phonons, it was typically a factor of 1.4 from the measured value, and mostly too low."}, "notes": ["The crystal is taken as perfectly ordered, and any mixing of its elements on one kind of site, as in a solid solution, would usually lower the conductivity, and greatly if their masses differ widely.", "The conductivity is a mean over directions, for the perfect lattice as it is at 0 K, whether or not that survives to this temperature.", "The force constants were fitted to the forces in 244 randomly displaced supercells, with Born charges found by perturbation theory with r²SCAN.", "The strongest bonds set the cubic forces' share, which says little of a loosely held atom.", "The carriers' medians are weighted by the heat that each mode carries, and that of the free path needn't be the product of the other two. These medians follow whichever modes still carry the heat, so more scattering can raise them.", "Branches are counted from the lowest at each wavevector.", "The phonons' mesh has 2,210 wavevectors, and a listed mode's share of the heat is that of all its equivalent wavevectors together. The modes nearest Γ also stand for the longer waves that the mesh misses, so their shares, and those of the lowest frequencies, depend on the mesh. The four-phonon rates are sampled at random, so the lifetime and share of a mode that is scattered mostly that way can be far off.", "Tunnelling between branches is in the conductivity, and is left out of the shares of the heat and of the medians.", "The grains' walls are taken to scatter every phonon. The values by axis within one grain have the bulk crystal's tunnelling.", "An element's sites are numbered in the order in which the structure lists them.", "Wavevectors q are in the reciprocal axes of the conventional cell.", "The remaining notes are on the crystal's structure and ground state.", "r²SCAN puts Cu's and Ag's filled d levels too high, so such a compound's gap is typically 0.6 to 1.1 eV too narrow, and can close."], "caution": "Some of these results are doubtful; see the notes after them.", "values": {"conductivity_W_per_m_K": 1.3, "conductivity_by_axis_W_per_m_K": {"a": 1.1, "b": 1.6, "c": 1.1}, "principal_conductivities_W_per_m_K": [1.1, 1.3, 1.6], "isotopically_pure_conductivity_W_per_m_K": 1.3, "conductivity_in_100_nm_grains_W_per_m_K": 0.93, "conductivity_by_axis_within_one_100_nm_grain_W_per_m_K": {"a": 0.76, "b": 1.3, "c": 0.7}, "frequency_below_which_heat_is_carried_in_100_nm_grains_cm-1": {"50%": 49, "90%": 134}, "percent_of_heat_by_the_lowest_three_branches_in_100_nm_grains": 55, "lattice_thermal_diffusivity_mm2_per_s": 0.67, "isochoric_heat_capacity_MJ_per_m3_K": 1.94, "heat_carriers": {"median_free_path_nm": 31, "median_speed_km_per_s": 2.2, "median_lifetime_ps": 14, "percent_of_heat_capacity_that_carries_half_the_heat": 0.33}, "frequency_below_which_heat_is_carried_cm-1": {"50%": 29, "90%": 116}, "percent_of_heat_by_frequency_cm-1": {"0 to 20": 30, "20 to 40": 30, "40 to 60": 10, "60 to 80": 7, "80 to 100": 8, "100 to 120": 6, "120 to 140": 3, "140 to 160": 1, "over 160": 5}, "percent_of_heat_by_branch": {"1": 26, "2": 32, "3": 10, "4": 9, "5": 3, "6": 6, "7 to 18": 14}, "modes_that_carry_the_most_heat": [{"branch": 1, "at": "q = (1/5, 0, −1/13)", "equivalent_wavevectors": 2, "frequency_cm-1": 13, "speed_km_per_s": 2.4, "lifetime_ps": 140, "percent_of_heat": 4.0}, {"branch": 2, "at": "q = (1/5, 0, 0)", "equivalent_wavevectors": 2, "frequency_cm-1": 16, "speed_km_per_s": 2.7, "lifetime_ps": 87, "percent_of_heat": 3.1}, {"branch": 2, "at": "q = (0, 1/17, 1/13)", "equivalent_wavevectors": 4, "frequency_cm-1": 19, "speed_km_per_s": 3.2, "lifetime_ps": 36, "percent_of_heat": 3.0}, {"branch": 1, "at": "q = (0, 0, 1/13)", "equivalent_wavevectors": 2, "frequency_cm-1": 12, "speed_km_per_s": 2.4, "lifetime_ps": 120, "percent_of_heat": 2.9}, {"branch": 2, "at": "q = (0, 1/17, 0)", "equivalent_wavevectors": 2, "frequency_cm-1": 15, "speed_km_per_s": 2.8, "lifetime_ps": 65, "percent_of_heat": 2.4}, {"branch": 1, "at": "q = (0, 1/17, 0)", "equivalent_wavevectors": 2, "frequency_cm-1": 10, "speed_km_per_s": 1.9, "lifetime_ps": 140, "percent_of_heat": 2.4}, {"branch": 2, "at": "q = (0, 0, 1/13)", "equivalent_wavevectors": 2, "frequency_cm-1": 13, "speed_km_per_s": 2.6, "lifetime_ps": 78, "percent_of_heat": 2.3}, {"branch": 3, "at": "q = (0, 0, 1/13)", "equivalent_wavevectors": 2, "frequency_cm-1": 25, "speed_km_per_s": 5.1, "lifetime_ps": 20, "percent_of_heat": 2.2}], "heat_capacity_weighted_anharmonic_linewidth_percent_of_frequency": 6.7, "that_linewidth_without_four_phonon_scattering_percent": 4.4, "cubic_forces_at_classical_thermal_displacements_percent_of_harmonic": 29, "four_phonon_percent_of_heat_carrying_phonons_scattering": 40, "tunnelling_percent_of_conductivity": 12}, "structure": {"cell": {"a": 12.933, "b": 3.798, "c": 5.666, "beta": 115.86}, "sites": [["Ag", "2a", 0, 0, 0], ["Zn", "2a", 0.3326, 0, 0.3155], ["Ga", "2a", 0.6638, 0, 0.6643], ["S", "2a", 0.1777, 0, 0.4378], ["S", "2a", 0.4986, 0, 0.6981], ["S", "2a", 0.8182, 0, 0.0662]], "relaxed_in": "r²SCAN", "starting_structure": "a calculated one, made by putting other elements into a structure from the Materials Project or the Crystallography Open Database and relaxing it with the learned potential PET-OMat"}, "ground_state": {"method": "r²SCAN", "program": "dft", "energy_above_hull_meV_per_atom": 22, "magnetic_order": "none"}, "notes_on_the_results": {"notes": ["The direction of the lowest principal value lies 32° from c.", "The conductivity would be 79% higher without four-phonon scattering, and 1% lower in the relaxation-time approximation. The rise without four-phonon scattering is more than those collisions' share suggests, partly since it rests on modes with little other scattering, which are sampled coarsely.", "Our own correction for the longest sound waves, which phono3py's mesh samples poorly, gives 14% of the conductivity.", "Tunnelling isn't calculated again for the mean values without four-phonon scattering, with one isotope of each element and in grains, but is held at 0.15 W/(m K).", "By the fitted force constants, the lowest optical mode at Γ is 45 cm⁻¹, moving the atoms mostly along b, with 56% of its kinetic energy on Ag, 18% on Zn, 15% on S and 10% on Ga; and the lowest mode of the waves that double the cell, at the zone-boundary point q = (1, 0, 0), is 33 cm⁻¹, moving the atoms mostly along b, with 80% of its kinetic energy on Ag and 14% on S (11% on S2). Under 40 cm⁻¹ the fit can be off by tens of cm⁻¹, and can hide a weak instability.", "At 600 K its phonons are strongly damped. Heat then also shifts their frequencies, which is left out, and can change the value by a third or more.", "A separate calculation of its harmonic spectrum, by frozen waves, found no imaginary mode at its own wavevectors."]}, "run_times": {"this_property": ["Drawing of randomly displaced supercells: 1 s on 4 vCPUs (AMD EPYC).", "r²SCAN single point, 242 runs: from 8 s (18 atoms, 18 k-points) to 32 s (30 atoms, 15 k-points) on 4 vCPUs (AMD EPYC), summing to 66 min.", "r²SCAN single point, 6 runs: from 7 s (18 atoms, 48 k-points) to 16 s (30 atoms, 32 k-points) on 16 vCPUs (AMD EPYC), summing to 68 s.", "r²SCAN DFPT permittivity and Born charges with their ground state (6 atoms, 200 k-points, 1,372-point k-mesh for the density and further k-points of its own for the field's response): 51 s on 16 vCPUs (AMD EPYC).", "phono3py and FourPhonon, phonon Boltzmann transport with three-phonon scattering and randomly sampled four-phonon processes, after a fit of force constants to given forces (6 atoms, 2,210 three-phonon q-points): 7.1 min on 16 vCPUs (AMD EPYC).", "Together these used 6.8 vCPU-hours."]}}